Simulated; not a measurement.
{"formula": "LiLa2IrO6", "space_group": "P2_1/c", "property": "lattice thermal conductivity", "of": {"temperature_K": 300}, "method": {"name": "the phonons' Boltzmann equation with three-phonon, four-phonon and isotope scattering but none by spins, and wave-like tunnelling between branches, on forces from r²SCAN", "program": "The DFT code, phono3py 4.13 and FourPhonon 1.3, with our own scripts for the force constants", "known_error": "Our test against measurement left out runs that failed such a check."}, "notes": ["Wavevectors q are in the reciprocal axes of the conventional cell.", "The values leave out spin–orbit coupling.", "The remaining notes are on the crystal's structure and ground state.", "The magnetic orders were compared without spin–orbit coupling, which is strong on Ir, and can change which is lowest.", "r²SCAN can choose the wrong magnetic order, or give one to a crystal that really has none."], "caution": "Some of these results are doubtful; see the notes after them.", "structure": {"cell": {"a": 5.528, "b": 5.627, "c": 9.566, "beta": 124.04}, "sites": [["Li", "2a", 0, 0, 0], ["La", "4e", 0.2366, 0.0505, 0.7456], ["Ir", "2d", 0.5, 0, 0.5], ["O", "4e", 0.1663, 0.1993, 0.4558], ["O", "4e", 0.2679, 0.7203, 0.4592], ["O", "4e", 0.3325, 0.0171, 0.2541]], "relaxed_in": "r²SCAN", "starting_structure": "a measured one from the Crystallography Open Database"}, "values": {"conductivity_W_per_m_K": null}, "ground_state": {"method": "r²SCAN", "program": "dft", "energy_above_hull_meV_per_atom": 0, "magnetic_order": "antiferromagnetic"}, "notes_on_the_results": {"notes": ["The conductivity isn't settled, since the fitted force constants miss the cubic forces by 26.1%, where the limit is 25%. That is a failure of the fit, which in a magnet or a metal can come of the electrons changing their state as the atoms move.", "The solution itself came to 3.35 W/(m K), as a mean over directions. That and the figures below may be far off, and count as no values. The force constants were fitted to the forces in 36 randomly displaced supercells, with Born charges found by perturbation theory with PBEsol+U, on the crystal as relaxed in that, with a U of 2.5 eV on Ir.", "By direction, the solution came to 3.25 W/(m K) along a, 2.87 along b and 3.38 along c, and its principal values are 2.87, 3.09 and 4.10. The lowest lies along b.", "The forces are those of the antiferromagnetic state that was calculated, at 0 K. Its spins then have less symmetry than the crystal, so the fit averages the force constants over their domains, and misses the harmonic forces by 1.2%. Heat that the spins carry is left out, and so is their scattering of phonons. That scattering would lower the lattice's part, above all where the spins are disordered. In our test at 300 K, MnF₂, MnO and MnTe, and NiO and Fe₂O₃ with a U, came out at 0.7 to 1.4 times their measured conductivities, but Cr₂O₃ at 3.4 times.", "The heat capacity is 2.71 MJ/(m³ K). In displacements as large as classical thermal motion's, the cubic forces are 17% of the harmonic ones. The strongest bonds set that figure, which says little of a loosely held atom. Over all the modes, most of which carry little heat, the phonons' widths are on average 3.0% of their frequencies. Four-phonon collisions make 4% of the scattering of those that carry the heat.", "Half of the heat is carried by phonons below 48 cm⁻¹, and nine tenths below 116, in a spectrum that reaches 687 and whose widest gap runs from 455 to 502. Half is carried by free paths of over 32 nm, in modes that hold 0.58% of the heat capacity. Half is carried by phonons that are faster than 2.5 km/s, and half by those that live longer than 11 ps. These medians follow whichever modes still carry the heat, so more scattering can raise them.", "By frequency, in steps of 50 cm⁻¹ from zero, the shares of the heat are 52, 35, 6, 1, 0 and 0%, with 5% above 300. By branch, counted from the lowest at each wavevector, the first 6 carry 25, 28, 24, 5, 4 and 2%, and the other 54 together 14%.", "These are the 8 modes with the largest shares of the heat on this mesh of 315 wavevectors, each with its number of equivalent wavevectors, its frequency, speed and lifetime, and their joint share: branch 2 at q = (0, 1/7, 0), ×2, 25 cm⁻¹, 2.9 km/s, 59 ps, 3.7%; branch 2 at q = (0, 0, 1/5), ×2, 25 cm⁻¹, 3.0 km/s, 64 ps, 3.4%; branch 3 at q = (1/9, 0, 0), ×2, 42 cm⁻¹, 4.9 km/s, 23 ps, 3.4%; branch 3 at q = (1/9, 0, −1/5), ×2, 37 cm⁻¹, 4.6 km/s, 25 ps, 3.1%; branch 3 at q = (0, 0, 1/5), ×2, 45 cm⁻¹, 5.1 km/s, 17 ps, 2.8%; branch 3 at q = (0, 1/7, 1/5), ×4, 57 cm⁻¹, 4.4 km/s, 13 ps, 2.7%; branch 1 at q = (0, 0, 1/5), ×2, 22 cm⁻¹, 3.0 km/s, 48 ps, 2.6%; branch 3 at q = (1/9, 1/7, −1/5), ×4, 53 cm⁻¹, 4.2 km/s, 12 ps, 2.3%. The modes nearest Γ also stand for the longer waves that the mesh misses, so their shares, and those of the lowest frequencies, depend on the mesh.", "It would be 4% higher without four-phonon scattering, the same with one isotope of each element, and the same by relaxation times, which treat every collision as resisting the flow. Tunnelling between modes gives 10% of it, or 0.34 W/(m K), which is left out of the shares of the heat above. Our own correction for the longest sound waves, which phono3py's mesh samples poorly, gives 16% of the conductivity. In grains of 100 nm, whose walls scatter every phonon, it is 2.43 W/(m K), or 73% as much. That includes 0.34 W/(m K) of tunnelling, which was calculated again with the walls' scattering added to the modes' widths. Of the heat in those grains, tunnelling aside, half is carried below 57 cm⁻¹ and nine tenths below 142, and the lowest three branches carry 67%. With tunnelling, the conductivity within such a grain is 2.42 W/(m K) along a, 2.18 along b and 2.42 along c. Tunnelling isn't calculated again for the mean values without four-phonon scattering and with one isotope of each element, but is held at 0.34 W/(m K).", "By the fitted force constants, the lowest optical mode at Γ is 75 cm⁻¹, with 72% of its kinetic energy on La and 19% on Ir; and the lowest mode of the waves that double the cell, at q = (1/2, 1/2, 1/2), is 51 cm⁻¹, with 77% of its kinetic energy on La and 14% on Ir. A mode can be low because its atoms are heavy, so these shares needn't show which atom is held most loosely.", "A separate calculation of its harmonic spectrum, by frozen waves, found no imaginary mode at its own wavevectors.", "The remaining notes are on the crystal's structure and ground state.", "The ground state's band edges weren't searched for again with spin–orbit coupling, so its gap with that may be too wide.", "Without a U, the gap in r²SCAN of a compound with moments on an open d shell can be several times too narrow.", "By the formula's charges, its Ir has four 5d electrons, and in an octahedron spin–orbit coupling usually leaves such an ion with no moment (J = 0). So the real crystal may well have no moments on Ir, and no order of them. In our tests K₂OsBr₆ and Ba₂YIrO₆ kept their moments even with the coupling, though both are really non-magnetic (Warzanowski et al., doi:10.1103/PhysRevB.108.125120, 2023; and Hammerath et al., arXiv:1707.06027, 2017)."]}, "run_times": {"this_property": ["Drawing of randomly displaced supercells: 4 s on 4 vCPUs (AMD EPYC).", "r²SCAN single point, 38 runs (spin-polarised): from 2.1 min (120 atoms, 12 k-points) to 10 min (200 atoms, 12 k-points) on 16 vCPUs (AMD EPYC), summing to 3.7 h.", "r²SCAN single point, 2 runs (200 atoms, 30 k-points, spin-polarised): 8.0 to 11 min each on 32 vCPUs (AMD EPYC).", "PBEsol+U single point, 2 runs (40 atoms, 16 k-points, spin-polarised): 38 to 46 s each on 4 vCPUs (AMD EPYC).", "PBEsol+U single point, 2 runs (40 atoms, spin-polarised): 41 s (80 k-points) and 44 s (96 k-points) on 16 vCPUs (AMD EPYC).", "PBEsol+U search for the lowest filling of the orbitals (40 atoms, 6 k-points, spin-polarised, light settings): 2.2 min on 4 vCPUs (AMD EPYC).", "PBEsol+U relaxation (40 atoms, 54 k-points, spin-polarised, 7 steps): 70 s on 16 vCPUs (AMD EPYC).", "PBEsol+U single point with band energies, 3 runs (40 atoms, 80 k-points, spin-polarised): from 74 s (bands at 37 k-points) to 2.4 min (bands at 98 k-points) on 16 vCPUs (AMD EPYC), summing to 5.0 min.", "PBEsol+U DFPT permittivity and Born charges with their ground state (40 atoms, 80 k-points, further k-points of its own for the field's response, spin-polarised): 6.0 min on 16 vCPUs (AMD EPYC).", "phono3py and FourPhonon, phonon Boltzmann transport with three-phonon scattering and randomly sampled four-phonon processes, after a fit of force constants to given forces (20 atoms, 315 three-phonon q-points): 5.5 min on 16 vCPUs (AMD EPYC).", "Together these used 74 vCPU-hours."]}}